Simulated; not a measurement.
{"formula": "KYSnBr6", "space_group": "P-31c", "property": "refractive index and optical absorption", "method": {"name": "r²SCAN+rVV10 by independent particles, moved to HSE06's gap, without excitons, local fields, phonons or spin–orbit coupling", "program": "dft", "known_error": "In our tests on 54 crystals with direct gaps over 1.2 eV, it missed the refractive index measured below the gap by 3% on average, while Abbe numbers were about a quarter too high, and absorption near the edge was often only half the measured."}, "notes": ["The onsets rest on HSE06's gap, which is too narrow in such halides, and leave out excitons, which lower a real edge and so take back part of that error. In our tests on five, that gap lay from 1.5 eV under the measured edge of absorption to 0.3 above it.", "Coordinates of k are in the reciprocal axes of the conventional cell.", "The remaining notes are on the crystal's structure and ground state.", "The gap of a halide in r²SCAN+rVV10 is typically 25 to 35% too narrow, by our tests.", "With spin–orbit coupling a gap in r²SCAN+rVV10 is usually too narrow, so it needn't be nearer the real one than the gap without."], "caution": "Some of these results are doubtful; see the notes after them.", "structure": {"cell": {"a": 7.472, "c": 13.445}, "sites": [["K", "2b", 0, 0, 0], ["Y", "2c", "1/3", "2/3", 0.25], ["Sn", "2d", "2/3", "1/3", 0.25], ["Br", "12i", 0.0174, 0.3733, 0.1296]], "relaxed_in": "r²SCAN+rVV10", "starting_structure": "a calculated one from the Alexandria database"}, "values": {"refractive_index_at_long_wavelengths": 1.92, "electronic_permittivity": 3.7, "refractive_index_at_589_nm": 2.0, "refractive_index_at_589_nm_by_polarisation": {"across c": 2.02, "along c": 1.94}, "birefringence_at_long_wavelengths": 0.063, "birefringence_at_589_nm": 0.079, "abbe_number": 17, "onset_of_direct_absorption_at_1_per_μm_eV": 4.45, "onset_above_band_gap_eV": 0.08, "onset_of_direct_absorption_at_10_per_μm_eV": 4.45, "direct_absorption_at_589_nm_per_μm": 0, "efficiency_of_an_ideal_solar_cell_0.5_μm_thick_by_direct_absorption_percent": 0.0}, "ground_state": {"method": "r²SCAN+rVV10", "program": "dft", "energy_above_hull_meV_per_atom": 26, "magnetic_order": "none"}, "notes_on_the_results": {"notes": ["Every transition is moved up by 0.57 eV, which makes the least direct gap 4.45 eV, as in HSE06. The band gap in HSE06 is 4.38 eV, and without phonons nothing is absorbed between the two.", "The transition across r²SCAN+rVV10's least direct gap, at a point near k = (0.28, 0.22, 0.22), is allowed: its Kane energy 2|p|²/m is 1.22 eV, as a mean over polarisations (1.8 across c and 0.06 along c). Several states lie at each end, and the Kane energy is summed over those at one end.", "Up to 11 eV, the mean ε₂, smoothed by 0.1 eV, has peaks of 8.7 at 4.6 eV, 7.0 at 6.4 eV and 3.7 at 8.0 eV.", "Spin–orbit coupling, which is left out, narrows the least direct gap by 0.23 eV, and may move the onsets by as much."]}, "run_times": {"this_property": ["HSE06 single point with band energies (18 atoms, 12 k-points, bands at 5 k-points): 27 s on 16 vCPUs (AMD EPYC).", "r²SCAN+rVV10 single point with independent-particle optics (18 atoms, 48 k-points, 196 bands, k·p interpolation between the k-points): 2.3 min on 4 vCPUs (Intel Xeon).", "r²SCAN+rVV10 single point with independent-particle optics (18 atoms, 48 k-points, 1 k-point for the optics, 61 empty bands): 66 s on 4 vCPUs (Intel Xeon).", "Together these used 21 vCPU-minutes."]}}